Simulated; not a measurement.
{"formula": "Tl3Bi2NpTe6", "space_group": "C2/m", "property": "orbital make-up of the electronic states", "method": {"name": "r²SCAN+rVV10, with Löwdin's projections of the states", "program": "our DFT code", "known_error": "In our tests on 61 crystals, our DFT code and VASP agreed within 0.05 eV on a centre and 1 point on a share nine times in ten, but another choice of orbitals often changes a share by 10 to 60% of itself, and typically moves a centre by 0.1 eV, or by 0.3 for an early metal's d and 0.7 for a metal's p."}, "notes": ["Our DFT code projects the states on free atoms' orbitals, made orthogonal by Löwdin's method, and our own script averages over energy, so counts and shares are approximate.", "A shell's centre is the mean energy of the middle 80% of its filled states, over all its element's atoms, and its marks are the means around their 10% and 90% points. Its count includes its share of the bonds, so a formally empty shell has one too.", "In reality the 5f states of Np are much changed by spin–orbit coupling and by correlation, which are left out, so their figures are only a rough guide.", "The shares of the highest filled and the lowest empty state are means over any states that are degenerate with them. Those within 0.3 eV can differ, since a flatter band nearby can outweigh that state.", "The rest of the states lies in shells that aren't named, such as most elements' outer s, or in no orbital, as between the atoms. Most metals' empty p shells aren't projected on, so their neighbours' counts and shares take in part of that weight.", "The d shell of Np is wide enough to take in part of the neighbours' states, so its weight in the filled states can be too high.", "These states are calculated without spin–orbit coupling, which would split Bi 6p, Te 5p and Tl 6p, and could mix or swap the make-up of the band edges.", "The remaining notes are on the crystal's structure and ground state.", "A partly filled 5f shell has several states in r²SCAN, and a calculation can end in one that is up to 0.1 eV per atom above the lowest, with another gap and another ranking of the magnetic orders.", "The ground state's moments on neptunium are the spins alone, without the orbital moments that spin–orbit coupling brings. The real moments on neptunium, and their order, may be quite different, or they may vanish.", "The ground state's band edges weren't searched for again with spin–orbit coupling, so its gap with that may be too wide. The ground state's two gaps alone don't show whether spin–orbit coupling has inverted the bands.", "With moments on an open 5f shell, the gap in r²SCAN+rVV10 was typically one to two thirds of HSE06's in our tests, both without spin–orbit coupling, which may narrow them.", "With spin–orbit coupling a gap in r²SCAN+rVV10 is usually too narrow, unless the bands are inverted, so it needn't be nearer the real one than the gap without.", "r²SCAN+rVV10 can choose the wrong magnetic order, or give one to a crystal that really has none."], "caution": "The crystal's structure or ground state is in some doubt; see the notes after the results.", "values": {"filled_shells": {"Tl 6s": {"electrons_per_atom": 1.9, "centre_eV": -5.09, "lower_mark_eV": -6.2, "upper_mark_eV": -1.2}, "Tl 6p": {"electrons_per_atom": 1.1, "centre_eV": null, "lower_mark_eV": null, "upper_mark_eV": -1.4}, "Bi 6s": {"electrons_per_atom": 2.0, "centre_eV": -11.04, "lower_mark_eV": -12.9, "upper_mark_eV": -4.9}, "Bi 6p": {"electrons_per_atom": 2.5, "centre_eV": null, "lower_mark_eV": null, "upper_mark_eV": -2.1}, "Np 6d": {"electrons_per_atom": 2.0, "centre_eV": null, "lower_mark_eV": null, "upper_mark_eV": -1.1}, "Np 5f": {"electrons_per_atom": 4.2, "centre_eV": -0.69, "lower_mark_eV": -1.5, "upper_mark_eV": -0.3}, "Te 5s": {"electrons_per_atom": 1.7, "centre_eV": -10.85, "lower_mark_eV": -12.2, "upper_mark_eV": -8.4}, "Te 5p": {"electrons_per_atom": 4.4, "centre_eV": -2.32, "lower_mark_eV": -4.8, "upper_mark_eV": -1.0}}, "shares_within_0.3_eV_of_the_valence_band_top_percent": {"Np 5f": 47, "Te 5p": 35, "Tl 6s": 8, "Bi 6p": 4, "Tl 6p": 3, "Np 6d": 1, "Te 5s": 1, "the rest": 1}, "shares_within_0.3_eV_of_the_conduction_band_bottom_percent": {"Tl 6p": 33, "Bi 6p": 32, "Te 5p": 11, "Te 5s": 10, "Np 5f": 8, "Np 6d": 1, "Tl 6s": 1, "the rest": 4}, "shares_of_the_highest_filled_state_percent": {"Te 5p": 50, "Np 5f": 19, "Tl 6s": 12, "Bi 6p": 12, "Te 5s": 3, "Tl 6p": 3, "the rest": 1}, "shares_of_the_lowest_empty_state_percent": {"Tl 6p": 43, "Bi 6p": 29, "Te 5s": 14, "Te 5p": 7, "Np 5f": 4, "the rest": 4}}, "structure": {"cell": {"a": 7.819, "b": 13.542, "c": 8.391, "beta": 108.13}, "sites": [["Tl", "2a", 0, 0, 0], ["Tl", "4g", 0, 0.3345, 0], ["Bi", "4h", 0, 0.1663, 0.5], ["Np", "2d", 0, 0.5, 0.5], ["Te", "4i", 0.2396, 0, 0.7223], ["Te", "8j", 0.2423, 0.3328, 0.7246]], "relaxed_in": "r²SCAN+rVV10", "starting_structure": "a calculated one from the Alexandria database"}, "ground_state": {"method": "r²SCAN+rVV10", "program": "our DFT code", "energy_above_hull_meV_per_atom": 8, "magnetic_order": "antiferromagnetic", "kind_of_order_is_decided_in_this_method": false}, "notes_on_the_results": {"notes": ["Part of Tl 6p lies far down, among the s bands, which pull its lower mark down to −11.2 eV, and can pull its centre too, which comes out at −4.05 eV, so neither is given as a value.", "Part of Bi 6p lies far down, among the s bands, which pull its lower mark down to −8.9 eV, and can pull its centre too, which comes out at −3.79 eV, so neither is given as a value.", "Part of Np 6d lies far down, among the s bands, which pull its lower mark down to −10.9 eV, and can pull its centre too, which comes out at −3.37 eV, so neither is given as a value.", "Energies are from the valence-band top, and states are counted down to −12 eV, or −17 for Tl 6s, Tl 6p, Bi 6s, Bi 6p, Np 6d, Te 5s and Te 5p. A shell may have gaps between its marks, so its centre is a mean and needn't be a level. Weight in a distant band can pull a mark far out, and the centre too.", "The remaining notes are on the crystal's structure and ground state.", "Its orders lie further apart than couplings of spins could put them, mostly by their fillings of the 5f orbitals, so the order is in doubt."]}, "run_times": {"this_property": ["Our DFT code, r²SCAN+rVV10 single point with density of states (24 atoms, 48 k-points, 245-point k-mesh for the density of states, spin-polarised): 27 min on 16 vCPUs (Intel Xeon)."]}}